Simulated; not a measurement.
{"formula": "Y2ZrRh3", "space_group": "P-3m1", "property": "optical response and colour of a metal", "method": {"name": "r²SCAN", "program": "dft", "known_error": "In our tests on 21 metals, its reflectance near 633 nm missed the measured one by 4 percentage points in the median, but by 19 to 28 in copper, TiN and AuAl₂, and in an earlier test by 38 in VN."}, "notes": ["The spectrum is that of independent particles, without local fields or spin–orbit coupling. The free electrons' damping isn't calculated, but taken as 0.1 eV. The transitions between bands are smeared by 0.1 eV, and their lifetimes, which would smooth peaks and dips, are left out.", "A reflectance is a flat surface's at normal incidence, and the colour is that of its mirror reflection in daylight. They and ε are means over polarisations. The film is free-standing and has that mean ε, and the sunlight is AM1.5G. The sphere is far smaller than the wavelength, and a value for a range is a mean over photon energy. The dip is the lowest clear local minimum from 390 to 750 nm, and its place is only rough.", "The lowest plasmon is taken as the first energy at which ε₁ rises through zero with an ε₂ under 2, or under 5 if that zero is sharp. The strongest peak of energy loss can lie far higher. Over 8 eV ε₁ often grazes zero, so the plasmon can be many eV wide, and another zero could have counted. Its energy hasn't been tested against measurement."], "structure": {"cell": {"a": 4.743, "c": 5.91}, "sites": [["Y", "2d", "1/3", "2/3", 0.3352], ["Zr", "1a", 0, 0, 0], ["Rh", "1b", 0, 0, 0.5], ["Rh", "2d", "1/3", "2/3", 0.8585]], "relaxed_in": "r²SCAN", "starting_structure": "a calculated one from the Alexandria database"}, "values": {"unscreened_plasma_energy_of_free_electrons_eV": 4.67, "least_unscreened_plasma_energy_over_polarisations_eV": 4.52, "polarisation_of_plasmon_and_onset": "none, as they are those of the mean ε", "lowest_plasmon_eV": 11.43, "interband_onset_eV": null, "reflectance_percent": {"450 nm": 36, "550 nm": 42, "633 nm": 49, "650 nm": 50}, "permittivity_at_633_nm": {"ε1": -1.7, "ε2": 13}, "dip_in_reflectance": {"wavelength_nm": 450, "reflectance_percent": 36}, "interband_ε2": {"0.5 eV": 72, "0.75 eV": 35, "1 eV": 26, "1.25 eV": 20, "1.5 eV": 17, "2 eV": 12, "3 eV": 10, "5 eV": 9.6}, "plasmonic_quality_−ε1/ε2_at_633_nm": 0.13, "colour_CIELAB": {"L*": 72, "a*": 3, "b*": 8, "C*": 9}, "sunlight_absorbed_by_an_opaque_piece_percent": 44, "daylight_through_a_10_nm_film_percent": 37, "width_of_hyperbolic_range_eV": 0.0, "absorption_of_a_small_sphere_in_water_um2_per_um3": {"400 to 700 nm": 18, "700 to 1350 nm": 7.1}, "mean_interband_ε2_from_800_to_2500_nm": 30}, "ground_state": {"method": "r²SCAN", "program": "dft", "energy_above_hull_meV_per_atom": 34, "magnetic_order": "none"}, "notes_on_the_results": {"notes": ["The free electrons' plasma energy is 4.67 eV (4.7 across c and 4.5 along c). The mean ε₁ first rises through zero at 2.17 eV, but with an ε₂ of 11 that is too damped to count as a plasmon. The lowest zero that is sharp, or has little loss, is the plasmon at 11.43 eV.", "Up to 8 eV, the mean ε₂ of the transitions between bands has a local peak of 16 at 3.7 eV. It is already over 1 at 0.3 eV, the lowest energy that is looked at, so no onset is given. A clear window, in which it stays under 1 just above the plasmon, is looked for only where the plasmon lies under 5 eV.", "Between 0.5 and 5 eV, a small sphere of it in water absorbs with its most prominent peak at 2.48 eV, where its cross-section for each volume is 21 μm² per μm³ and ε is 1.2 + 9.5i for the polarisation that absorbs most. By 5 eV that cross-section has risen further, to 55. The sphere's plasmon needs ε₁ near −3.5 and a small ε₂.", "From 2.13 eV to 2.24 eV, ε₁ is negative for one polarisation and positive for another. But to count as hyperbolic it has to be larger in size than ε₂ in both, and no such range is 0.05 eV wide. Within that stretch it comes nearest at 2.19 eV, where ε is 0.66 + 11i across c and −0.54 + 11i along c."]}, "run_times": {"this_property": ["r²SCAN single point with independent-particle optics (6 atoms, 486 k-points, 108 bands, k·p interpolation between the k-points): 54 s on 4 vCPUs (AMD EPYC)."]}}